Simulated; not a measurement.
{"formula": "CaLa2HfO6", "space_group": "P2_1/c", "property": "lattice thermal conductivity", "of": {"temperature_K": 600}, "method": {"name": "the phonons' Boltzmann equation with three-phonon, four-phonon and isotope scattering, and wave-like tunnelling between branches, on forces from r²SCAN", "program": "The DFT code, phono3py 4.13 and FourPhonon 1.3, with our own scripts for the force constants", "known_error": "In our tests near 300 K, some in PBEsol, crystals that were too anharmonic for this method or had imaginary modes came out at 0.3 to 4 times the measured value."}, "notes": ["The crystal is taken as perfectly ordered, and any mixing of its elements on one kind of site, as in a solid solution, would usually lower the conductivity, and greatly if their masses differ widely.", "An element's sites are numbered in the order in which the structure lists them.", "Wavevectors q are in the reciprocal axes of the conventional cell.", "The values leave out spin–orbit coupling.", "The remaining notes are on the crystal's structure and ground state.", "The gap in r²SCAN is typically 20 to 30% too narrow, by our tests."], "caution": "Some of these results are doubtful; see the notes after them.", "values": {"conductivity_W_per_m_K": null}, "structure": {"cell": {"a": 5.784, "b": 6.003, "c": 10.135, "beta": 124.63}, "sites": [["Ca", "2a", 0, 0, 0], ["La", "4e", 0.2316, 0.0513, 0.7469], ["Hf", "2d", 0.5, 0, 0.5], ["O", "4e", 0.1504, 0.1834, 0.4423], ["O", "4e", 0.25, 0.7121, 0.4301], ["O", "4e", 0.3859, 0.0534, 0.2655]], "relaxed_in": "r²SCAN", "starting_structure": "a calculated one from the Open Quantum Materials Database"}, "ground_state": {"method": "r²SCAN", "program": "dft", "energy_above_hull_meV_per_atom": 0, "magnetic_order": "none"}, "notes_on_the_results": {"notes": ["The conductivity isn't settled, since at 600 K the calculated widths of its phonons are on average 9.9% of their frequencies, and we trust this perturbation theory only up to 8%. The fitted force constants give no imaginary phonon.", "The solution itself came to 1.40 W/(m K), as a mean over directions. That and the figures below may be far off, and count as no values. In our tests, crystals that were too anharmonic mostly came out at 0.4 to 0.9 times their measured conductivities, but CuI at 4 times. The force constants were fitted to the forces in 70 randomly displaced supercells, with Born charges found by perturbation theory with r²SCAN.", "By direction, the solution came to 1.47 W/(m K) along a, 1.40 along b and 1.36 along c.", "The heat capacity is 2.72 MJ/(m³ K). In displacements as large as classical thermal motion's, the cubic forces are 21% of the harmonic ones. The strongest bonds set that figure, which says little of a loosely held atom. Over all the modes, most of which carry little heat, the phonons' widths are on average 9.9% of their frequencies. Four-phonon collisions make 25% of the scattering of those that carry the heat.", "Half of the heat is carried by phonons below 46 cm⁻¹, and nine tenths below 248, in a spectrum that reaches 674 and whose widest gap runs from 622 to 666. Half is carried by free paths of over 14 nm, in modes that hold 0.27% of the heat capacity. Half is carried by phonons that are faster than 2.9 km/s, and half by those that live longer than 4.3 ps. These medians follow whichever modes still carry the heat, so more scattering can raise them.", "By frequency, in steps of 50 cm⁻¹ from zero, the shares of the heat are 60, 21, 6, 2, 2, 4 and 2%, with 5% above 350. By branch, counted from the lowest at each wavevector, the first 6 carry 23, 27, 26, 1, 1 and 1%, and the other 54 together 21%.", "These are the 8 modes with the largest shares of the heat on this mesh of 315 wavevectors, each with its number of equivalent wavevectors, its frequency, speed and lifetime, and their joint share: branch 3 at q = (0, 1/7, 0), ×2, 46 cm⁻¹, 5.5 km/s, 9.6 ps, 6.8%; branch 3 at q = (1/9, 0, −1/5), ×2, 42 cm⁻¹, 5.6 km/s, 8.4 ps, 5.0%; branch 3 at q = (0, 0, 1/5), ×2, 42 cm⁻¹, 4.8 km/s, 6.5 ps, 3.1%; branch 2 at q = (0, 0, 1/5), ×2, 27 cm⁻¹, 3.3 km/s, 14 ps, 3.1%; branch 3 at q = (0, 1/7, 1/5), ×4, 63 cm⁻¹, 5.0 km/s, 3.3 ps, 3.0%; branch 2 at q = (0, 1/7, 0), ×2, 27 cm⁻¹, 3.3 km/s, 12 ps, 2.9%; branch 1 at q = (0, 0, 1/5), ×2, 25 cm⁻¹, 3.1 km/s, 14 ps, 2.8%; branch 3 at q = (1/9, 0, 0), ×2, 45 cm⁻¹, 5.5 km/s, 4.3 ps, 2.7%. The modes nearest Γ also stand for the longer waves that the mesh misses, so their shares, and those of the lowest frequencies, depend on the mesh. The four-phonon rates are sampled at random, so the lifetime and share of a mode that is scattered mostly that way can be far off.", "It would be 24% higher without four-phonon scattering, the same with one isotope of each element, and the same by relaxation times, which treat every collision as resisting the flow. Tunnelling between modes gives 44% of it, or 0.61 W/(m K), which is left out of the shares of the heat above. Our own correction for the longest sound waves, which phono3py's mesh samples poorly, gives 12% of the conductivity. In grains of 100 nm, whose walls scatter every phonon, it is 1.26 W/(m K), or 90% as much. That includes 0.61 W/(m K) of tunnelling, which was calculated again with the walls' scattering added to the modes' widths. Of the heat in those grains, tunnelling aside, half is carried below 48 cm⁻¹ and nine tenths below 271, and the lowest three branches carry 71%. With tunnelling, the conductivity within such a grain is 1.33 W/(m K) along a, 1.24 along b and 1.22 along c. Tunnelling isn't calculated again for the mean values without four-phonon scattering and with one isotope of each element, but is held at 0.61 W/(m K).", "By the fitted force constants, the lowest optical mode at Γ is 69 cm⁻¹, with 41% of its kinetic energy on La, 40% on Hf and 19% on O (14% on O1); and the lowest mode of the waves that double the cell, at q = (1/2, 1/2, 1/2), is 53 cm⁻¹, with 61% of its kinetic energy on La, 19% on Hf and 18% on O. A mode can be low because its atoms are heavy, so these shares needn't show which atom is held most loosely.", "At 600 K its phonons are strongly damped. Heat then also shifts their frequencies, which is left out, and can change the value by a third or more.", "A separate calculation of its harmonic spectrum, by frozen waves, found no imaginary mode at its own wavevectors."]}, "run_times": {"this_property": ["Drawing of randomly displaced supercells: 2 s on 4 vCPUs (Intel Xeon).", "r²SCAN single point, 64 runs: from 8 s (80 atoms, 3 k-points) to 33 s (100 atoms, 6 k-points) on 16 vCPUs (AMD EPYC), summing to 18 min.", "r²SCAN single point, 10 runs: from 18 s to 25 s (both of those: 60 atoms, 4 k-points) on 4 vCPUs (AMD EPYC), summing to 3.5 min.", "r²SCAN DFPT permittivity and Born charges with their ground state (20 atoms, 36 k-points, further k-points of its own for the field's response): 17 s on 16 vCPUs (AMD EPYC).", "phono3py and FourPhonon, phonon Boltzmann transport with three-phonon scattering and randomly sampled four-phonon processes, after a fit of force constants to given forces (20 atoms, 315 three-phonon q-points): 4.9 min on 16 vCPUs (AMD EPYC).", "Together these used 6.5 vCPU-hours."]}}